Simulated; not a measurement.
{"formula": "Fe2PtCu", "space_group": "Pmmn", "property": "magnetic ground state among collinear orders", "method": {"name": "r²SCAN", "program": "dft", "known_error": "On metals of V to Ni other than oxides and halides in our tests, it told rightly whether a magnet has a net moment or is an antiferromagnet in 82 of 96, made strong magnets' net moments 14% too large on average, and gave moments to 13 of 22 that have no magnetic order. Its competing phases and elements may have used any of our builds. Put on one zero, their energies agreed within 0.13 meV per atom in nine of ten, but about one magnetic run in fifty ended in another state."}, "notes": ["The moments are spins alone, and a site's is that within a sphere whose radius is about 0.4 of its atom's shortest bond.", "The values with spin–orbit coupling rest on a further run, with no atom moved and the spins started along c. All the others leave it out.", "Moments that are too large can reverse the polarisation's sign, as they do in iron.", "r²SCAN puts the magnetic metals Cr, Fe and Co too low in energy beside many of their compounds, so one that has been made can seem unstable, most of all where that element is among its competing phases.", "In our tests r²SCAN made most magnetic metals' net moments too large, a few by over half. A weak moment can be several times too large, and even a large one may not be real."], "caution": "Some of these results are doubtful; see the notes after them.", "structure": {"origin_choice": 2, "cell": {"a": 4.299, "b": 5.154, "c": 4.64}, "sites": [["Fe", "4e", 0.25, 0.5112, 0.1617], ["Pt", "2a", 0.25, 0.25, 0.6613], ["Cu", "2b", 0.25, 0.75, 0.6694]], "relaxed_in": "r²SCAN", "starting_structure": "a calculated one from the Alexandria database"}, "values": {"magnetic_order": "ferromagnetic", "kind_of_order_is_decided_in_this_method": true, "net_moment_μB_per_formula_unit": 6.36, "magnetisation_T": 1.44, "site_moments_μB": {"Fe": 3.05, "Pt": 0.39, "Cu": 0.1}, "spin_polarisation_at_fermi_level_percent": -47, "with_spin_orbit": {"sizes_of_spin_moments_μB": {"Fe": 3.0, "Pt": 0.36}, "net_spin_moment_μB_per_formula_unit": 6.19}, "without_it_on_the_same_k_points": {"sizes_of_spin_moments_μB": {"Fe": 3.01, "Pt": 0.36}, "net_spin_moment_μB_per_formula_unit": 6.2}, "list_of_orders": [{"order": "parallel spins", "energy_meV_per_magnetic_atom": 0}, {"order": "spins opposed in none of the Fe–Fe pairs at 2.46 Å, none at 2.62 Å, none at 2.69 Å and all at 3.81 Å", "energy_meV_per_magnetic_atom": 64}, {"order": "spins opposed in none of the Fe–Fe pairs at 2.46 Å, all at 2.62 Å, none at 2.69 Å and none at 3.81 Å", "energy_meV_per_magnetic_atom": 90}, {"order": "spins opposed in none of the Fe–Fe pairs at 2.46 Å, half at 2.62 Å, none at 2.69 Å and half at 3.81 Å", "energy_meV_per_magnetic_atom": 130}, {"order": "spins opposed in all of the Fe–Fe pairs at 2.46 Å, none at 2.62 Å, all at 2.69 Å and none at 3.81 Å", "energy_meV_per_magnetic_atom": 205}]}, "ground_state": {"method": "r²SCAN", "program": "dft", "energy_above_hull_meV_per_atom": 73}, "notes_on_the_results": {"notes": ["By their coarse meshes of k-points, the list's energies can be several meV off.", "The polarisation is averaged over about 0.1 eV, and is negative since it favours the minority spin.", "This is the lowest state found from 18 collinear starts. The list's distances and energies, per Fe, are from rougher runs with fewer k-points, on the structure relaxed from parallel spins. With the two compared states relaxed and with the full k-points, the best other state lies 60 meV per Fe higher. The list leaves out further states, from +139 up."]}}